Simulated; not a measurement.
{"step": "Ru(dmpd)2* → Ru(dmpd)* + dmpd*", "covered_by": "CO*, 12 in the cell, or 7.5 a nm²", "abbreviations": {"dmpd": "2,4-dimethylpentadienyl, C7H11"}, "face": "Ru(0001)", "about": "Part of a network of reactions for the thermal atomic layer deposition of Ru on itself. The slab was cut from the crystal at rev-vdW-DF2's lattice (a = 2.711, c = 4.276 Å), and is 6.4 Å thick, with its lowest 50% of atoms held. In rev-vdW-DF2's tests of this slab with Cl, CO and an adatom, a finer k-mesh than the energies' moved an energy of adsorption by up to 0.01 eV (0.5%), a wider cell (where the site was the same) by 0.01 eV (0.6%), and more held layers by 0.07 eV (3.3%), where the percentages are of those energies' mean size.", "method": "Plane-wave PAW DFT in our DFT code. rev-vdW-DF2 made the structures and vibrations, from starts that learned potentials proposed, and r²SCAN+rVV10, optB88-vdW and RPBE are single points on those structures. optB88-vdW is close kin to rev-vdW-DF2, so their agreement shows little. RPBE has no dispersion, so it binds large fragments too weakly, to the slab and to each other. A star marks what is adsorbed. Energies are electronic, with no zero-point energy unless they say so. PET-MAD ran with D3 dispersion. The slab is Ru100, with its lowest 50 atoms held, in a cell of 1.59 nm² by 27.5 Å, with a dipole correction. Its k-mesh is 2×2 shifted for structures and 3×3 shifted for energies, which are extrapolated from a Gaussian smearing of 0.2 eV. Each energy had a search for lower electronic states. rev-vdW-DF2's also tested for a magnet, and the other methods have spin only where it found one. In a bond or a structure the slab's atoms are marked (s) and the layer's (l), and z is from the slab's highest atom under the layer alone. Atoms count as bonded within 1.22 times the sum of their covalent radii plus 0.1 Å, and hollows of different stacking aren't told apart. Wavenumbers are with the slab held still, so by the reduced mass the stretch of a bond to one of its atoms is too low, by up to about half where that atom is much the lighter. The layer is held still too, so the stretch of a heavy atom's bond to one of its light atoms can be several times too low. The layer's copies are spectators, and whatever the equation names is added to them. Every structure has that same count, which stay whole on the slab but are arranged anew, and its energy is taken against the layer alone, as its own search arranged it, which needn't be the lowest way. What is added can squeeze the spectators into the rest of a small cell, which can cost more than on a wide face at this coverage. Only a metal atom that is added, bare or in a complex, may bond to spectators, and not if one of its ligands is their like. Any other bond to one counts as another species, and so as another step. Whether such a layer would form, or last at a process's temperature, isn't tested here. Each reactant and product is at its lowest found, in a cell of its own with the whole layer. But Ru(dmpd)2* was sought by landing the free molecule, so a lower form may lie behind a barrier. A path may pass through such a form, and the values still count from the given one.", "the_layer_alone_in_rev-vdW-DF2": {"copies_by_their_bonds": {"C to 1 Ru": 9, "C to 3 Ru": 3}}, "search": "The learned potential PET-MAD began 32 scans, tried tops in 96 further arrangements of the spectators, and refined the lowest. Another search began from a low pose of Ru(dmpd)2* that DFT had relaxed. DFT tried only the lowest few paths, and a lower one may exist. Moves between sites, of the spectators too, are taken to be faster than the step.", "known_errors": ["Against 15 barriers of small molecules on Ru, Rh, Ir and NiAl, derived from measurements (three are those of functionals that match molecular beams, one of them RPBE), the mean absolute error was 0.41 eV (46% of the mean size) in rev-vdW-DF2, 0.50 (55%) in r²SCAN+rVV10, 0.35 (39%) in optB88-vdW and 0.16 (18%) in RPBE. On average rev-vdW-DF2 put the 7 from the gas 0.56 eV (77%) too low, the 5 splittings on the surface 0.29 eV (31%) too low and the 3 recombinations 0.28 eV (22%) too high. In rev-vdW-DF2, 29 differences between them of over 0.2 eV (0.87 on average) were 58% off, and 86% had the right sign. So rev-vdW-DF2 missed our pass mark (0.2 eV and 25%, with differences under 50% off and 85% right in sign). RPBE met it. Trends between faces are barely tested. No measured case had a halogen, a precursor or a large ligand, or was on Mo or a silicide.", "In all 26 whole reactions that were checked against tabulated enthalpies (of metal halides, carbonyls and RuO₄), all four methods put the way from the gaseous precursor to the film too far uphill, by a mean 1.6 to 1.9 eV a molecule (47% to 57% of the mean size). Their spread doesn't show this error, and how it's shared among the steps is unknown.", "That check is of clean faces. Among spectators only two values were checked, water's binding among O on Ru and CO's barrier to burning among O on Rh (with 0.44 of a layer, against the measured 0.5), and the mean absolute error was 0.18 eV (20% of the mean size) in rev-vdW-DF2, 0.33 (37%) in r²SCAN+rVV10, 0.18 (21%) in optB88-vdW and 0.27 (30%) in RPBE. These are too few for a pass.", "A lower arrangement may exist. A fragment that is no step's reactant has seldom had such a start.", "Of 161 random states and tops on covered faces, a search twice as long from another seed found one lower by over 0.1 eV for 29 (18%), by 1.12 eV at most, and only a higher one for 25. It found one for 1 of the 2 that had none.", "In 14 random cases with no spin in the narrower cells, VASP's r²SCAN+rVV10 gave the saddles' heights over their two ends within 0.008 eV of this program's on average (1.0% of their mean size), and 0.04 eV at worst."], "outcome": "The top is a saddle that was converged on DFT's forces, with a negative curvature along its mode. DFT relaxations from its two sides gave the structures before and after it. Those could stop at 0.05 eV/Å, so either may be a shelf and no true minimum. It's the highest point of a path of several stages, not all of which DFT followed. The reactants are still whole on both sides of this saddle, so it only changes how they're bound. ", "top_above_the_reactants_eV": {"covered": {"rev-vdW-DF2": 0.69, "r²SCAN+rVV10": 0.65, "optB88-vdW": 0.7, "RPBE": 0.69, "range": "0.05 eV, 7% of their mean size (0.05 eV without RPBE)"}}, "top_above_the_free_molecule_eV": {"covered": {"rev-vdW-DF2": -0.99, "r²SCAN+rVV10": -1.32, "optB88-vdW": -0.71, "RPBE": 3.4, "range": "4.72 eV, 294% of their mean size (0.61 eV without RPBE)", "signs": "differ, but only by RPBE's"}}, "rates": {"about": "By transition-state theory, at kT/h over the highest in free energy of the top and the two sides, with no tunnelling, diffusion or count of equivalent paths. Where two fragments meet, a constant is per site, and is to be multiplied by both coverages. The adsorbate's atoms vibrate harmonically on a rigid slab, with imaginary modes and those under 50 cm⁻¹ raised to that, which understates the entropy of what is loosely bound. They leave out the layer's own vibrations and the entropy of its arrangements. The products apart have no energy here, so no rise to them is counted.", "°C": [200, 300, 400], "forward": {"rev-vdW-DF2_zero_point_change_to_the_top_eV": -0.01, "rev-vdW-DF2_prefactor_over_the_top_at_300_°C_per_s": "2.2e+12", "log10_rate_constant_per_s": {"rev-vdW-DF2": [5.1, 6.4, 7.3], "r²SCAN+rVV10": [5.6, 6.8, 7.6], "optB88-vdW": [5.0, 6.3, 7.2], "RPBE": [5.1, 6.3, 7.2], "range": [0.6, 0.5, 0.4], "range_without_RPBE": [0.6, 0.5, 0.4]}}, "from_the_gas": {"about": "Of an ideal gas that is trapped at every collision, and then either leaves or takes this step, on 15 sites a nm². It assumes a free way to where the path begins, which may be a ready hole in the layer, so the real chance may be orders of magnitude lower.", "collisions_per_site_and_s_at_10_Pa": [4700.0, 4300.0, 4000.0], "log10_chance_per_collision_if_the_way_in_is_free": {"rev-vdW-DF2": [0.0, 0.0, 0.0], "r²SCAN+rVV10": [0.0, 0.0, 0.0], "optB88-vdW": [0.0, -0.1, -0.4], "RPBE": [-41.7, -35.3, -30.8], "range": [41.7, 35.3, 30.8], "range_without_RPBE": [0.0, 0.1, 0.4]}}}, "in_rev-vdW-DF2": {"apart": {"Ru(dmpd)2*": "C to 1 Ru (×2)"}, "along_the_path": {"before": {"eV_against_the_top_on_the_structures_mesh": -0.69, "parting_Ru1–C20_Å": 2.28, "bonded": "C to 1 Ru (×2)"}, "top": {"eV_against_the_top_on_the_structures_mesh": 0.0, "parting_Ru1–C20_Å": 2.27, "bonded": "C to 1 Ru (×3); H to 1 Ru; Ru to a spectator's O"}, "after": {"eV_against_the_top_on_the_structures_mesh": -0.35, "parting_Ru1–C20_Å": 2.5, "bonded": "C to 1 Ru (×4); H to 1 Ru; Ru to a spectator's O"}}, "at_the_top": {"bonds_to_the_slab_Å": {"C20–Ru(s)": [2.46], "C28–Ru(s)": [2.26], "C31–Ru(s)": [2.2], "H35–Ru(s)": [1.98]}, "own_bonds_Å": {"Ru1–C2": 2.11, "Ru1–C5": 2.17, "C2–C5": 1.45, "C5–C6": 1.5, "Ru1–C10": 2.19, "C5–C10": 1.43, "Ru1–C12": 2.15, "C10–C12": 1.44, "Ru1–C13": 2.12, "C12–C13": 1.43, "C12–C16": 1.5, "Ru1–C20": 2.27, "C20–C23": 1.41, "C23–C24": 1.5, "C23–C28": 1.47, "C28–C30": 1.44, "C30–C31": 1.43, "Ru1–H32": 1.94, "C30–C34": 1.5}, "bader_charge_e": 0.71, "bader_charges_e": {"Ru1": 0.77, "C2": -0.1, "C5": -0.05, "C6": 0.03, "C10": -0.09, "C12": -0.06, "C13": -0.1, "C16": 0.03, "C20": -0.27, "C23": -0.01, "C24": 0.02, "C28": -0.12, "C30": -0.06, "C31": -0.23, "C34": -0.03}, "work_function_eV": {"the_layer_alone": 6.45, "with_it": 4.95}, "wavenumbers_cm-1": "84i 34 57 65 82 95 96 111 125 137 142 163 177 189 209 210 232 250 282 287 304 316 323 339 384 399 411 432 441 446 463 467 522 540 547 566 591 768 784 808 825 844 844 855 857 886 892 911 930 942 945 952 967 976 980 985 988 996 1002 1010 1014 1026 1045 1164 1180 1216 1271 1286 1308 1331 1339 1343 1357 1359 1367 1377 1387 1396 1407 1415 1427 1428 1430 1435 1444 1452 1466 1471 1478 2532 2562 2875 2906 2932 2934 2940 2971 2998 3008 3010 3013 3047 3049 3051 3057 3063 3064 3083 3091 3091 3107", "to_the_nearest_spectators_Å": ["Ru1–O(l) 2.37", "H29–O(l) 2.29", "H33–O(l) 2.43"]}}, "notes": ["The clean face's top is no saddle.", "The two faces' tops are bound in unlike ways, so their difference includes a change of path.", "In RPBE the reactant lies above the free molecule at this structure, so barriers and rates from that state mean little there."], "doubts": ["The barrier to getting through the layer from the gas has no estimate here, and may be what limits this step."], "run_times": ["a search for a fragment's layers with the learned potential PET-MAD (162 atoms): 6,387 s on 16 vCPUs (Intel Xeon).", "anneals by molecular dynamics, and relaxations with a learned potential, and not DFT (124 atoms): 108 s on one shared H100.", "relaxations with a learned potential, and not DFT (124 atoms): 2 s on one shared H100.", "rev-vdW-DF2 relaxation of a slab in our DFT code, 4 runs (124 atoms): 232 to 694 s each on 16 vCPUs (AMD EPYC).", "rev-vdW-DF2 single point on a slab in our DFT code, with a search for lower electronic states, 3 runs (124 atoms): 91 to 3,045 s each on 16 vCPUs (AMD EPYC, Intel Xeon).", "a search for a fragment's poses with the learned potential PET-MAD (137 atoms): 585 s on 16 vCPUs (AMD EPYC).", "a search for a step's saddles with the learned potential PET-MAD, 4 runs (137 to 161 atoms): 3,585 to 7,224 s each on 16 vCPUs (AMD EPYC, Intel Xeon).", "a search for a fragment's poses among spectators with the learned potential PET-MAD (161 atoms): 596 s on 16 vCPUs (Intel Xeon).", "rev-vdW-DF2 search for a saddle and its ends in our DFT code, with the learned potential PET-MAD choosing the steps, 3 runs (161 atoms): 3,131 to 20,049 s each on 16 vCPUs (AMD EPYC, Intel Xeon).", "r²SCAN+rVV10 single point on a slab in our DFT code, with a search for lower electronic states, 2 runs (124 to 161 atoms): 847 to 1,275 s each on 16 vCPUs (Intel Xeon).", "optB88-vdW single point on a slab in our DFT code, with a search for lower electronic states, 2 runs (124 to 161 atoms): 215 to 333 s each on 16 vCPUs (Intel Xeon).", "RPBE single point on a slab in our DFT code, with a search for lower electronic states, 2 runs (124 to 161 atoms): 170 to 228 s each on 16 vCPUs (Intel Xeon).", "a run of our DFT code that needed more memory (161 atoms): 485 s on 16 vCPUs (Intel Xeon).", "rev-vdW-DF2 single point on a slab in our DFT code, with a search for lower electronic states (161 atoms): 639 s on 32 vCPUs (AMD EPYC).", "rev-vdW-DF2 force constants of an adsorbate by finite differences in our DFT code, 7 runs (161 atoms): 1,713 to 5,365 s each on 16 vCPUs (Intel Xeon)."]}